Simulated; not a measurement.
{"formula": "NiPt3Si4", "space_group": "P2_1/m", "property": "a calculation that gave no result", "of": {"calculation": "a search for hops in a learned potential", "settings": {"ion": "Si", "by": "vacancy"}}, "method": {"name": "a search for hops in a learned potential, for the crystal as relaxed in r²SCAN", "program": "UPET 0.3.1, and the DFT code"}, "structure": {"cell": {"a": 5.475, "b": 3.542, "c": 11.809, "beta": 90.08}, "sites": [["Ni", "2e", 0.002, 0.25, 0.3491], ["Pt", "2e", 0.5013, 0.25, 0.9006], ["Pt", "2e", 0.503, 0.25, 0.4035], ["Pt", "2e", 0.9995, 0.25, 0.841], ["Si", "2e", 0.306, 0.25, 0.7001], ["Si", "2e", 0.3152, 0.25, 0.217], ["Si", "2e", 0.82, 0.25, 0.0419], ["Si", "2e", 0.8422, 0.25, 0.5395]], "relaxed_in": "r²SCAN", "starting_structure": "an ordered model of a disordered alloy, made by putting other elements into a structure from the Materials Project or the Crystallography Open Database and relaxing it with the learned potential PET-OMat"}, "ground_state": {"method": "r²SCAN", "program": "dft", "energy_above_hull_meV_per_atom": 5, "magnetic_order": "none"}, "notes_on_the_results": {"notes": ["No barrier is given for Si by vacancies, since the lowest path that was found between Si's own sites needs a hop of 2.65 Å, while Ni's lie 2.32 Å from them, so that a cycle of jumps through those, which isn't tried, may be lower. So DFT had no sound path to calculate. The search ran in the learned potential PET-MAD, in a supercell of 64 atoms that repeats every 9.0 Å, with the crystal's lattice held. The vacancy and its saddles were then relaxed again in a cell of 256 atoms (16.1 Å), whose energies are given. The vacancy can rest in several forms. The lowest turned up only along one of the paths, and is at Si3. Another, which is as low, is at Si3. Another, which is 0.09 eV lower, is at Si4. Another, which is 0.50 eV higher, is at Si2. Another, which is 0.53 eV higher, is at Si1. Those heights are against the first, which is the lowest in the cell of 64 atoms, but not in a larger one. Energies are counted from the vacancy's lowest form. The vacancy's lowest hops are one from Si4 to Si4, of 2.65 Å, with its saddle at 0.93 eV; one from Si3 to Si3, of 2.83 Å, at 1.17 eV; one from Si4 to Si1, of 3.17 Å in the ac plane, at 1.25 eV; one from Si3 to Si3, of 3.54 Å along b, at 1.47 eV; one from Si4 to Si4, of 3.54 Å along b, at 1.57 eV (1.93 in the smaller cell). Of 26 candidate hops, 15 were followed to a saddle. As the potential relaxes them, without DFT, the hops that it followed to a saddle cross the crystal along b at 0.93 eV, which fails a check and may be far off. That figure doesn't count as a value. Every barrier, place, length and energy here, but the perfect crystal's, comes from structures that the learned potential relaxed and DFT didn't. Within one search, any second potential only recalculates the energies, with no atom moved, and its figures aren't given here."]}, "run_times": {"this_calculation": ["The learned potential PET-MAD, relaxations and nudged elastic bands for a vacancy's hops (63 atoms, at least 15 paths, minima and saddles relaxed again with 255 atoms): 29 min on 16 vCPUs (AMD EPYC)."]}}